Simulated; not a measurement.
{"material": "amorphous B₄₆N₄₆H₈ at 2.595 g/cm³", "nominal_atomic_percent": {"B": 46.0, "H": 8.0, "N": 46.0}, "how_its_cells_were_made": "Learned potentials (NEPs) cooled 6 melts of about 105 atoms (starting temperature 4000 K) at 8.8 to 140 K/ps, at the stated density. Of several coolings of each, the amorphous one of lowest energy was annealed by the learned potential PET-MAD. The amorphous ones were 6 from NEP89. VASP, in r²SCAN+rVV10 without spin, then relaxed each glass's atoms at 0 K. Springs hindered gas molecules from forming while it was hot. The density is an input. So fast a quench leaves far more dangling bonds than a real film has, and the composition may really crystallise or unmix.", "cell": "Number 4 of 6. One cell's values scatter about the glass's.", "atoms_in_the_cell": {"B": 50, "H": 9, "N": 49}, "structure": {"method": "A learned potential's quench, last relaxed in r²SCAN+rVV10 by our DFT code.", "cubic_cell_side_angstrom": 9.248, "positions_angstrom": {"B": [[5.36, 2.8, 0.51], [1.5, 6.52, 5.12], [8.43, 4.28, 2.39], [5.86, 6.64, 7.16], [2.06, 0.93, 7.69], [7.95, 2.68, 0.42], [0.61, 1.81, 8.38], [6.26, 7.2, 4.32], [2.8, 4.21, 5.9], [7.75, 3.33, 4.56], [4.8, 0.17, 4.68], [8.76, 7.07, 6.62], [6.56, 0.9, 1.52], [0.59, 7.25, 1.26], [2.91, 2.63, 0.31], [1.9, 7.89, 7.16], [3.48, 6.12, 7.31], [2.33, 5.12, 1.14], [6.72, 8.86, 6.77], [6.13, 4.54, 2.92], [5.28, 8.25, 2.5], [2.22, 9.04, 4.78], [7.23, 1.11, 4.85], [7.45, 6.03, 1.29], [7.76, 6.96, 8.44], [1.3, 4.27, 3.64], [7.67, 8.04, 2.24], [7.01, 5.09, 5.87], [5.42, 2.55, 4.02], [3.69, 4.15, 3.05], [4.12, 0.8, 1.34], [8.5, 5.89, 4.36], [4.28, 8.52, 7.46], [4.0, 4.73, 0.17], [8.73, 0.35, 0.72], [1.82, 0.42, 0.73], [2.81, 8.05, 2.18], [9.14, 9.18, 5.81], [8.58, 3.58, 7.15], [0.42, 1.71, 4.32], [3.18, 2.11, 4.58], [6.59, 4.79, 8.58], [1.76, 2.25, 6.7], [5.01, 4.12, 7.22], [0.53, 9.18, 8.16], [0.58, 2.38, 2.28], [4.95, 1.56, 7.24], [4.25, 6.14, 2.01], [0.97, 6.05, 8.3], [3.88, 7.16, 4.45]], "H": [[1.62, 6.62, 2.87], [0.69, 1.22, 2.0], [7.97, 7.99, 8.97], [6.98, 2.94, 7.99], [0.31, 5.18, 0.72], [0.93, 4.68, 5.65], [4.05, 6.01, 4.64], [6.32, 2.79, 6.24], [3.91, 1.71, 7.74]], "N": [[2.46, 7.59, 4.91], [4.14, 2.1, 0.79], [7.65, 3.62, 8.39], [5.43, 0.19, 7.24], [8.47, 7.0, 1.77], [2.92, 0.03, 1.47], [4.05, 2.91, 3.74], [7.18, 4.89, 2.07], [8.92, 3.22, 1.55], [9.1, 4.8, 3.53], [0.56, 2.86, 7.31], [4.54, 7.1, 7.41], [3.66, 5.99, 0.74], [4.02, 7.43, 2.75], [1.76, 4.99, 5.13], [6.58, 2.2, 0.91], [0.04, 6.72, 5.22], [1.56, 7.48, 2.35], [2.63, 2.79, 5.73], [3.39, 0.63, 4.6], [7.97, 4.01, 5.88], [5.09, 7.99, 4.87], [6.93, 6.06, 9.25], [7.04, 6.04, 4.77], [2.09, 6.51, 7.49], [6.13, 5.2, 7.04], [7.77, 0.13, 1.73], [4.8, 4.98, 2.66], [8.93, 6.2, 7.78], [3.71, 4.76, 6.84], [5.26, 4.09, 8.98], [2.77, 4.01, 0.16], [8.27, 2.01, 4.38], [2.36, 4.68, 2.64], [7.71, 0.23, 5.88], [5.48, 2.77, 6.77], [6.43, 3.54, 3.92], [0.86, 0.43, 4.87], [1.91, 1.64, 9.19], [5.32, 0.19, 1.75], [5.83, 1.21, 4.5], [6.49, 7.7, 2.99], [0.69, 8.72, 0.37], [1.23, 2.68, 3.55], [8.63, 1.43, 9.07], [0.38, 8.36, 6.96], [7.08, 7.48, 7.05], [2.85, 8.91, 7.49], [1.07, 5.84, 0.54]]}}, "density": {"method": "It's an input.", "g_per_cm3": 2.59}, "pressure": {"method": "The static pressure at that density, in r²SCAN+rVV10 by our DFT code.", "known_error": "It was within 1.5 GPa of VASP's in 19 films. It depends on the quench, and isn't a prediction of a deposited film's stress.", "gpa": 6.4}, "thermal_conductivity": {"method": "Calculated by the harmonic theory of Allen and Feldman, in r²SCAN+rVV10 without spin, by our plane-wave PAW DFT code. That relaxed the cell's atoms again at its volume, to 0.003 eV/Å, and found its force constants by perturbation theory, at 500 eV and the k-point (¼, ¼, ¼). They were interpolated to 4×4×4 wavevectors, with the long-ranged forces of the Born charges. A mode's diffusivity sums its couplings to the others by the heat flux, and we gave that sum's delta function a Gaussian's standard deviation of 2.4 meV, which is four spacings of the lower half of the modes. The modes have Bose–Einstein statistics, and the structure is frozen at every temperature. Anharmonicity, the long free paths of sound waves, any electrons' heat and a film's interfaces are left out.", "known_error": "It failed its check, and can read far too low. For 17 films of silicon nitride, silicon and carbon at room temperature, it gave a median 0.7 of the measured value, and 0.4 to 1.0 for eight in ten. It told them apart no better than one constant does. Hydrogenated silicon came out at a third of the measured value, and a bulk diamond-like carbon at under a tenth. Three carbon films read 0.8 to 1.5 at room temperature, and 0.4 to 0.9 at 100 K.", "cautions": ["Some of these results are doubtful; see the notes after them."], "at_300_k_w_per_m_k": 1.81, "along_x_y_and_z_at_300_k_w_per_m_k": [2.27, 1.94, 1.21], "by_temperature_w_per_m_k": {"100 K": 0.443, "150 K": 0.808, "200 K": 1.18, "250 K": 1.52, "300 K": 1.81, "400 K": 2.26, "500 K": 2.57, "600 K": 2.79}, "notes_on_the_results": {"cautions": ["In this cell, halving or doubling the Gaussian changes the value at 100 K by 18%."]}}, "dielectric_response": {"method": "Perturbation theory in r²SCAN+rVV10 by our DFT code, on a shifted 2×2×2 mesh, with the ions' part from the harmonic modes at Γ. One soft mode can dominate that part in a cell.", "known_error": "These weren't checked against measurements, and defect levels in a quenched cell's gap can inflate them. In 16 cells the electronic constant was a median 7% above that of a method in VASP, and the static one 11%.", "electronic_dielectric_constant": 4.5, "static_dielectric_constant": 7.96, "mean_born_charges_e": {"B": 2.13, "H": 0.03, "N": -2.18}}, "run_times": ["r²SCAN+rVV10 relaxation, perturbation theory with a field and Allen–Feldman sums in our DFT code (108 atoms): 423 s on 16 vCPUs (AMD EPYC)."]}